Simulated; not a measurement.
{"series": "Crystals of M(acac)2 (acac is CC(=O)C=C(C)[O-])", "what_changes": "the metal M, or the crystal's form", "about": "These values are gathered from the members' own records, and the series may have further members that aren't given here. A pair of members is compared in the methods that have both. The methods disagree on it if two put it in opposite orders, each by more than any stated margin, and it's otherwise too close to tell if one is within that margin. Signs are counted likewise. A percentage is null where the mean size is within the margin. Agreement between methods doesn't show that they're right.", "quantities": [{"quantity": "the static energy of sublimation, in kJ/mol", "methods_and_checks": ["Plane-wave PAW DFT in VASP 6.6.1, at 520 eV, without spin–orbit coupling. rev-vdW-DF2 relaxed the crystal, with its cell and in its starting symmetry unless a mode at Γ proved clearly unstable, and the free molecule. r²SCAN-D4, r²SCAN+rVV10 and, in all but the dearest crystals, PBE0-D4 are single points on those structures. The compound is taken to stay this crystal and to evaporate whole: melting, other crystal forms, the loss of a ligand and decomposition weren't calculated, so a value doesn't show that it can be sublimed. In a check against measurements, rev-vdW-DF2 met our marks for enthalpies and temperatures, but missed our mark for changes between like compounds. They're mostly halides, carbonyls, cyclopentadienyls and β-diketonates, with no amide or alkoxide. Some vibrations, single points and gases' shapes were redone after its first scores. On 69 measured crystals the enthalpy's mean error was 13% in rev-vdW-DF2, 13% in r²SCAN-D4, 19% in r²SCAN+rVV10 and 11% in PBE0-D4, with biases of +8%, +3%, +17% and +3%. Part of that is the measurements', as two of one compound differ by 13% on average, in the 39 that have several. In rev-vdW-DF2 the change between 92 like pairs was off by 14 kJ/mol (81% of its mean size), with the right sign in 40 of the 53 changes of 10 kJ/mol or more. On 29, the kelvins at which a measured pressure is reached were off by 8%, 12%, 8% and 12%, in that order of methods, and the pressures by a mean 1.0, 1.6, 1.0 and 1.7 powers of ten. For the 16 metal-organics, hypothetical packings included, log10 of the calculated pressure over the measured one averaged +1.2, +1.9, +0.1 and +2.4, and 9 M(acac)3's entropies of sublimation were 12 to 20% too high, which r²SCAN+rVV10's high enthalpies offset. Hypothetical packings were off by 24% in 25 enthalpies and 15% in 6 temperatures, in rev-vdW-DF2. The worst temperature, ZrBr4's, was off by -44%."], "members": [{"member": "Cu(acac)2 in P2_1/c, COD 4316509", "note": "Free Cu(acac)2 has 1 mode under 15 cm⁻¹ in size. Unless it's only a group's turning, such a mode swings too far in the harmonic model, and each may overstate the pressure two to four times.", "rev-vdW-DF2": 129.0, "r²SCAN-D4": 129.5, "r²SCAN+rVV10": 141.9, "PBE0-D4": 126.2}, {"member": "Pd(acac)2 in P2_1/c, COD 2207229", "rev-vdW-DF2": 126.8, "r²SCAN-D4": 125.6, "r²SCAN+rVV10": 140.0, "PBE0-D4": 119.9}, {"member": "Pt(acac)2 in P-1, COD 8103158", "rev-vdW-DF2": 128.9, "r²SCAN-D4": 124.3, "r²SCAN+rVV10": 138.4, "PBE0-D4": 121.9}, {"member": "Pb(acac)2 in P2_1/c, COD 7007515", "rev-vdW-DF2": 126.0, "r²SCAN-D4": 122.0, "r²SCAN+rVV10": 135.8, "PBE0-D4": 120.7}], "agreement": {"margin": 2.0, "all methods": {"on_each_member's_sign": {"agree": 4, "disagree": 0}, "on_each_pair's_order": {"agree": 1, "disagree": 0, "too_close_to_tell": 5}}, "r²SCAN-D4 against rev-vdW-DF2": {"on_each_member's_sign": {"agree": 4, "disagree": 0}, "on_each_pair's_order": {"agree": 3, "disagree": 0, "too_close_to_tell": 3}, "mean_difference": -2.33, "mean_absolute_difference_as_percent_of_the_mean_size": 2.0, "mean_absolute_difference_in_changes_between_members_as_percent_of_their_mean_size": null}, "r²SCAN+rVV10 against rev-vdW-DF2": {"on_each_member's_sign": {"agree": 4, "disagree": 0}, "on_each_pair's_order": {"agree": 2, "disagree": 0, "too_close_to_tell": 4}, "mean_difference": 11.4, "mean_absolute_difference_as_percent_of_the_mean_size": 8.9, "mean_absolute_difference_in_changes_between_members_as_percent_of_their_mean_size": null}, "PBE0-D4 against rev-vdW-DF2": {"on_each_member's_sign": {"agree": 4, "disagree": 0}, "on_each_pair's_order": {"agree": 2, "disagree": 0, "too_close_to_tell": 4}, "mean_difference": -5.5, "mean_absolute_difference_as_percent_of_the_mean_size": 4.3, "mean_absolute_difference_in_changes_between_members_as_percent_of_their_mean_size": null}}}, {"quantity": "the temperature at which the crystal's vapour pressure is 133 Pa, in K", "methods_and_checks": ["Plane-wave PAW DFT in VASP 6.6.1, at 520 eV, without spin–orbit coupling. rev-vdW-DF2 relaxed the crystal, with its cell and in its starting symmetry unless a mode at Γ proved clearly unstable, and the free molecule. r²SCAN-D4, r²SCAN+rVV10 and, in all but the dearest crystals, PBE0-D4 are single points on those structures. The compound is taken to stay this crystal and to evaporate whole: melting, other crystal forms, the loss of a ligand and decomposition weren't calculated, so a value doesn't show that it can be sublimed. Every method shares rev-vdW-DF2's harmonic vibrations. The crystal has no thermal expansion or disorder, which overstates the entropy of sublimation and the pressure. The gas is ideal, with one conformer and any mirror image. Above its melting point the real pressure is the liquid's, which is lower. In a check against measurements, rev-vdW-DF2 met our marks for enthalpies and temperatures, but missed our mark for changes between like compounds. They're mostly halides, carbonyls, cyclopentadienyls and β-diketonates, with no amide or alkoxide. Some vibrations, single points and gases' shapes were redone after its first scores. On 69 measured crystals the enthalpy's mean error was 13% in rev-vdW-DF2, 13% in r²SCAN-D4, 19% in r²SCAN+rVV10 and 11% in PBE0-D4, with biases of +8%, +3%, +17% and +3%. Part of that is the measurements', as two of one compound differ by 13% on average, in the 39 that have several. In rev-vdW-DF2 the change between 92 like pairs was off by 14 kJ/mol (81% of its mean size), with the right sign in 40 of the 53 changes of 10 kJ/mol or more. On 29, the kelvins at which a measured pressure is reached were off by 8%, 12%, 8% and 12%, in that order of methods, and the pressures by a mean 1.0, 1.6, 1.0 and 1.7 powers of ten. For the 16 metal-organics, hypothetical packings included, log10 of the calculated pressure over the measured one averaged +1.2, +1.9, +0.1 and +2.4, and 9 M(acac)3's entropies of sublimation were 12 to 20% too high, which r²SCAN+rVV10's high enthalpies offset. Hypothetical packings were off by 24% in 25 enthalpies and 15% in 6 temperatures, in rev-vdW-DF2. The worst temperature, ZrBr4's, was off by -44%."], "members": [{"member": "Cu(acac)2 in P2_1/c, COD 4316509", "note": "Free Cu(acac)2 has 1 mode under 15 cm⁻¹ in size. Unless it's only a group's turning, such a mode swings too far in the harmonic model, and each may overstate the pressure two to four times.", "rev-vdW-DF2": 430.0, "r²SCAN-D4": 432.0, "r²SCAN+rVV10": 475.0, "PBE0-D4": 420.0}, {"member": "Pd(acac)2 in P2_1/c, COD 2207229", "rev-vdW-DF2": 423.0, "r²SCAN-D4": 419.0, "r²SCAN+rVV10": 471.0, "PBE0-D4": 399.0}, {"member": "Pt(acac)2 in P-1, COD 8103158", "rev-vdW-DF2": 450.0, "r²SCAN-D4": 433.0, "r²SCAN+rVV10": 486.0, "PBE0-D4": 424.0}, {"member": "Pb(acac)2 in P2_1/c, COD 7007515", "rev-vdW-DF2": 418.0, "r²SCAN-D4": 404.0, "r²SCAN+rVV10": 452.0, "PBE0-D4": 399.0}], "agreement": {"margin": 5.0, "all methods": {"on_each_member's_sign": {"agree": 4, "disagree": 0}, "on_each_pair's_order": {"agree": 3, "disagree": 0, "too_close_to_tell": 3}}, "r²SCAN-D4 against rev-vdW-DF2": {"on_each_member's_sign": {"agree": 4, "disagree": 0}, "on_each_pair's_order": {"agree": 4, "disagree": 0, "too_close_to_tell": 2}, "mean_difference": -8.25, "mean_absolute_difference_as_percent_of_the_mean_size": 2.1, "mean_absolute_difference_in_changes_between_members_as_percent_of_their_mean_size": 65.0}, "r²SCAN+rVV10 against rev-vdW-DF2": {"on_each_member's_sign": {"agree": 4, "disagree": 0}, "on_each_pair's_order": {"agree": 4, "disagree": 0, "too_close_to_tell": 2}, "mean_difference": 40.8, "mean_absolute_difference_as_percent_of_the_mean_size": 9.5, "mean_absolute_difference_in_changes_between_members_as_percent_of_their_mean_size": 49.5}, "PBE0-D4 against rev-vdW-DF2": {"on_each_member's_sign": {"agree": 4, "disagree": 0}, "on_each_pair's_order": {"agree": 4, "disagree": 0, "too_close_to_tell": 2}, "mean_difference": -19.8, "mean_absolute_difference_as_percent_of_the_mean_size": 4.6, "mean_absolute_difference_in_changes_between_members_as_percent_of_their_mean_size": 51.5}}}]}